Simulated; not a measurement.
{"formula": "(ClO2)GeF5", "space_group": "C222_1", "property": "Raman spectrum", "method": {"name": "harmonic modes at Γ, from force constants by displacements in r²SCAN+rVV10, and Born charges and Raman tensors by perturbation theory in r²SCAN, with Placzek's formula for a powder's areas at 532 nm and 300 K, off resonance", "program": "The DFT code, with our own scripts for the modes, their symmetries and their areas", "known_error": "In our tests on 40 insulators, half of 110 measured Raman lines were met within 1.4%, and nine in ten within 7%; the line of largest area was the one that is measured strongest in 8 of 10 crystals (whose spectra we took from memory), and no efficiency was set against a measured one."}, "notes": ["Strongest means of largest area. Widths aren't calculated, and a narrow line may stand taller.", "A mode whose frequency is imaginary or zero has no Raman strength.", "Only a few kinds of bond are examined in naming a mode's motion, so it may also stretch others.", "Polar modes are given at their transverse frequencies, with only the Raman area that is scattered within about 15 cm⁻¹ of those. Their longitudinal and oblique waves scatter at other frequencies, and are left out of the lines, the total and the shares.", "A negative frequency is an imaginary one.", "Stability away from Γ wasn't calculated.", "The remaining notes are on the crystal's structure and ground state.", "The gap of a halide in r²SCAN+rVV10 is typically 25 to 35% too narrow, by our tests."], "caution": "Some of these results are doubtful; see the notes after them.", "structure": {"cell": {"a": 7.408, "b": 14.515, "c": 8.811}, "sites": [["Ge", "8c", 0.1153, 0.1155, 0.433], ["Cl", "4b", 0, 0.3879, 0.25], ["Cl", "4b", 0, 0.725, 0.25], ["O", "8c", 0.0693, 0.3244, 0.6249], ["O", "8c", 0.0928, 0.4369, 0.3643], ["F", "4a", 0.9755, 0, 0], ["F", "4b", 0, 0.0805, 0.25], ["F", "8c", 0.087, 0.1622, 0.0026], ["F", "8c", 0.1844, 0.2213, 0.3472], ["F", "8c", 0.1952, 0.4429, 0.8667], ["F", "8c", 0.2211, 0.1394, 0.6131]], "relaxed_in": "r²SCAN+rVV10", "starting_structure": "a calculated one from the Materials Project"}, "values": {"lines_allowed_by_symmetry": 105, "strongest_line_cm-1": 1131, "strongest_line_percent_of_area": 20, "strongest_line_efficiency_1e-9_per_cm_per_sr": 220, "total_efficiency_1e-9_per_cm_per_sr": 1100, "lines": [{"frequency_cm-1": -16, "symmetry": "B1", "area_percent_of_strongest": null, "kinetic_energy_and_motion": "Cl 76%"}, {"frequency_cm-1": 28, "symmetry": "B3", "area_percent_of_strongest": null, "kinetic_energy_and_motion": "F 58%, Cl 34%"}, {"frequency_cm-1": 35, "symmetry": "B1", "area_percent_of_strongest": null, "kinetic_energy_and_motion": "F 80%"}, {"frequency_cm-1": 54, "symmetry": "B1", "area_percent_of_strongest": 13, "kinetic_energy_and_motion": "F 53%, Ge 29%"}, {"frequency_cm-1": 73, "symmetry": "B2", "area_percent_of_strongest": 3, "kinetic_energy_and_motion": "F 56%, O 17%, Ge 17%"}, {"frequency_cm-1": 79, "symmetry": "B3", "area_percent_of_strongest": 23, "kinetic_energy_and_motion": "Cl 58%, O 31%; shifts ClO₂ groups"}, {"frequency_cm-1": 80, "symmetry": "A", "area_percent_of_strongest": 33, "kinetic_energy_and_motion": "F 51%, Ge 26%"}, {"frequency_cm-1": 81, "symmetry": "B3", "area_percent_of_strongest": 1, "kinetic_energy_and_motion": "F 41%, Cl 31%, Ge 16%"}, {"frequency_cm-1": 86, "symmetry": "A", "area_percent_of_strongest": 8, "kinetic_energy_and_motion": "Cl 36%, O 33%, F 28%; shifts ClO₂ groups"}, {"frequency_cm-1": 87, "symmetry": "B2", "area_percent_of_strongest": "<1", "kinetic_energy_and_motion": "F 61%, O 16%"}, {"frequency_cm-1": 88, "symmetry": "B1", "area_percent_of_strongest": "<1", "kinetic_energy_and_motion": "Cl 39%, O 25%, F 25%"}, {"frequency_cm-1": 92, "symmetry": "B1", "area_percent_of_strongest": 2, "kinetic_energy_and_motion": "Cl 33%, F 27%, O 23%"}, {"frequency_cm-1": 93, "symmetry": "B3", "area_percent_of_strongest": "<1", "kinetic_energy_and_motion": "Cl 33%, O 26%, Ge 23%"}, {"frequency_cm-1": 99, "symmetry": "A", "area_percent_of_strongest": 8, "kinetic_energy_and_motion": "F 32%, Cl 31%, O 29%; shifts ClO₂ groups"}, {"frequency_cm-1": 104, "symmetry": "B1", "area_percent_of_strongest": 4, "kinetic_energy_and_motion": "Cl 46%, F 27%, O 23%; shifts ClO₂ groups"}, {"frequency_cm-1": 104, "symmetry": "B3", "area_percent_of_strongest": 7, "kinetic_energy_and_motion": "Cl 32%, O 32%, F 31%"}, {"frequency_cm-1": 106, "symmetry": "A", "area_percent_of_strongest": 9, "kinetic_energy_and_motion": "F 57%, O 18%, Ge 16%"}, {"frequency_cm-1": 108, "symmetry": "B1", "area_percent_of_strongest": "<1", "kinetic_energy_and_motion": "F 35%, O 30%, Cl 27%"}, {"frequency_cm-1": 115, "symmetry": "B2", "area_percent_of_strongest": 19, "kinetic_energy_and_motion": "F 44%, Cl 25%, O 24%"}, {"frequency_cm-1": 120, "symmetry": "B3", "area_percent_of_strongest": 1, "kinetic_energy_and_motion": "F 51%, O 32%"}, {"frequency_cm-1": 122, "symmetry": "B2", "area_percent_of_strongest": 6, "kinetic_energy_and_motion": "F 55%, Cl 21%, O 19%"}, {"frequency_cm-1": 127, "symmetry": "B1", "area_percent_of_strongest": "<1", "kinetic_energy_and_motion": "O 78%; turns ClO₂ groups"}, {"frequency_cm-1": 128, "symmetry": "B3", "area_percent_of_strongest": 1, "kinetic_energy_and_motion": "F 39%, O 32%, Cl 25%"}, {"frequency_cm-1": 135, "symmetry": "B3", "area_percent_of_strongest": "<1", "kinetic_energy_and_motion": "O 54%, Cl 28%, F 16%"}, {"frequency_cm-1": 135, "symmetry": "A", "area_percent_of_strongest": 4, "kinetic_energy_and_motion": "F 66%, Ge 17%"}, {"frequency_cm-1": 137, "symmetry": "B2", "area_percent_of_strongest": "<1", "kinetic_energy_and_motion": "F 44%, O 24%, Ge 17%"}, {"frequency_cm-1": 143, "symmetry": "B3", "area_percent_of_strongest": 2, "kinetic_energy_and_motion": "O 43%, F 35%"}, {"frequency_cm-1": 143, "symmetry": "B1", "area_percent_of_strongest": "<1", "kinetic_energy_and_motion": "O 58%, F 34%; turns ClO₂ groups"}, {"frequency_cm-1": 158, "symmetry": "B2", "area_percent_of_strongest": "<1", "kinetic_energy_and_motion": "F 82%"}, {"frequency_cm-1": 160, "symmetry": "A", "area_percent_of_strongest": 5, "kinetic_energy_and_motion": "F 75%, Ge 18%"}, {"frequency_cm-1": 165, "symmetry": "B1", "area_percent_of_strongest": "<1", "kinetic_energy_and_motion": "F 69%, O 16%"}, {"frequency_cm-1": 167, "symmetry": "B3", "area_percent_of_strongest": "<1", "kinetic_energy_and_motion": "F 83%"}, {"frequency_cm-1": 167, "symmetry": "B1", "area_percent_of_strongest": "<1", "kinetic_energy_and_motion": "F 71%, O 24%"}, {"frequency_cm-1": 172, "symmetry": "A", "area_percent_of_strongest": 8, "kinetic_energy_and_motion": "O 78%, F 17%; turns ClO₂ groups"}, {"frequency_cm-1": 172, "symmetry": "B2", "area_percent_of_strongest": 5, "kinetic_energy_and_motion": "O 65%, F 20%; turns ClO₂ groups"}, {"frequency_cm-1": 176, "symmetry": "B3", "area_percent_of_strongest": 3, "kinetic_energy_and_motion": "F 48%, O 47%"}, {"frequency_cm-1": 183, "symmetry": "A", "area_percent_of_strongest": 6, "kinetic_energy_and_motion": "F 56%, O 29%"}, {"frequency_cm-1": 187, "symmetry": "A", "area_percent_of_strongest": 2, "kinetic_energy_and_motion": "F 71%, O 17%"}, {"frequency_cm-1": 187, "symmetry": "B2", "area_percent_of_strongest": 5, "kinetic_energy_and_motion": "O 61%, F 31%; turns ClO₂ groups"}, {"frequency_cm-1": 194, "symmetry": "B1", "area_percent_of_strongest": "<1", "kinetic_energy_and_motion": "O 52%, F 38%"}, {"frequency_cm-1": 203, "symmetry": "B2", "area_percent_of_strongest": 2, "kinetic_energy_and_motion": "F 69%, O 28%"}, {"frequency_cm-1": 204, "symmetry": "B1", "area_percent_of_strongest": 4, "kinetic_energy_and_motion": "O 61%, F 19%; turns ClO₂ groups"}, {"frequency_cm-1": 208, "symmetry": "A", "area_percent_of_strongest": 1, "kinetic_energy_and_motion": "F 48%, O 44%"}, {"frequency_cm-1": 209, "symmetry": "B3", "area_percent_of_strongest": 3, "kinetic_energy_and_motion": "F 47%, O 41%"}, {"frequency_cm-1": 218, "symmetry": "B3", "area_percent_of_strongest": 3, "kinetic_energy_and_motion": "O 46%, F 34%"}, {"frequency_cm-1": 227, "symmetry": "A", "area_percent_of_strongest": "<1", "kinetic_energy_and_motion": "F 84%"}, {"frequency_cm-1": 232, "symmetry": "B1", "area_percent_of_strongest": 2, "kinetic_energy_and_motion": "F 74%, O 19%"}, {"frequency_cm-1": 235, "symmetry": "B2", "area_percent_of_strongest": "<1", "kinetic_energy_and_motion": "F 91%"}, {"frequency_cm-1": 246, "symmetry": "B3", "area_percent_of_strongest": "<1", "kinetic_energy_and_motion": "F 63%, O 28%"}, {"frequency_cm-1": 248, "symmetry": "B1", "area_percent_of_strongest": "<1", "kinetic_energy_and_motion": "F 57%, Ge 27%"}, {"frequency_cm-1": 253, "symmetry": "B2", "area_percent_of_strongest": 2, "kinetic_energy_and_motion": "F 67%, O 17%, Ge 15%"}, {"frequency_cm-1": 262, "symmetry": "B3", "area_percent_of_strongest": "<1", "kinetic_energy_and_motion": "F 84%"}, {"frequency_cm-1": 269, "symmetry": "B2", "area_percent_of_strongest": "<1", "kinetic_energy_and_motion": "F 67%, Ge 32%"}, {"frequency_cm-1": 276, "symmetry": "B1", "area_percent_of_strongest": "<1", "kinetic_energy_and_motion": "F 91%"}, {"frequency_cm-1": 280, "symmetry": "B1", "area_percent_of_strongest": "<1", "kinetic_energy_and_motion": "F 70%, Ge 22%"}, {"frequency_cm-1": 293, "symmetry": "A", "area_percent_of_strongest": "<1", "kinetic_energy_and_motion": "F 93%"}, {"frequency_cm-1": 299, "symmetry": "B2", "area_percent_of_strongest": "<1", "kinetic_energy_and_motion": "F 95%"}, {"frequency_cm-1": 302, "symmetry": "B3", "area_percent_of_strongest": "<1", "kinetic_energy_and_motion": "F 47%, Ge 25%, Cl 17%"}, {"frequency_cm-1": 306, "symmetry": "B1", "area_percent_of_strongest": "<1", "kinetic_energy_and_motion": "F 61%, Ge 22%"}, {"frequency_cm-1": 319, "symmetry": "A", "area_percent_of_strongest": "<1", "kinetic_energy_and_motion": "F 85%"}, {"frequency_cm-1": 323, "symmetry": "B3", "area_percent_of_strongest": "<1", "kinetic_energy_and_motion": "F 90%"}, {"frequency_cm-1": 330, "symmetry": "B1", "area_percent_of_strongest": "<1", "kinetic_energy_and_motion": "F 94%"}, {"frequency_cm-1": 331, "symmetry": "A", "area_percent_of_strongest": 26, "kinetic_energy_and_motion": "F 86%"}, {"frequency_cm-1": 338, "symmetry": "B3", "area_percent_of_strongest": "<1", "kinetic_energy_and_motion": "F 80%, Ge 16%"}, {"frequency_cm-1": 339, "symmetry": "A", "area_percent_of_strongest": "<1", "kinetic_energy_and_motion": "F 66%, Ge 34%"}, {"frequency_cm-1": 340, "symmetry": "B2", "area_percent_of_strongest": "<1", "kinetic_energy_and_motion": "F 88%"}, {"frequency_cm-1": 342, "symmetry": "B1", "area_percent_of_strongest": 2, "kinetic_energy_and_motion": "F 81%"}, {"frequency_cm-1": 349, "symmetry": "B2", "area_percent_of_strongest": "<1", "kinetic_energy_and_motion": "F 93%"}, {"frequency_cm-1": 351, "symmetry": "B3", "area_percent_of_strongest": "<1", "kinetic_energy_and_motion": "F 72%, Ge 21%"}, {"frequency_cm-1": 370, "symmetry": "A", "area_percent_of_strongest": 3, "kinetic_energy_and_motion": "F 81%, Ge 19%"}, {"frequency_cm-1": 372, "symmetry": "B2", "area_percent_of_strongest": "<1", "kinetic_energy_and_motion": "F 69%, Ge 31%"}, {"frequency_cm-1": 397, "symmetry": "B3", "area_percent_of_strongest": "<1", "kinetic_energy_and_motion": "F 87%"}, {"frequency_cm-1": 402, "symmetry": "A", "area_percent_of_strongest": 1, "kinetic_energy_and_motion": "F 79%, Ge 21%"}, {"frequency_cm-1": 441, "symmetry": "B1", "area_percent_of_strongest": "<1", "kinetic_energy_and_motion": "F 96%; stretches Ge–F"}, {"frequency_cm-1": 493, "symmetry": "B2", "area_percent_of_strongest": 5, "kinetic_energy_and_motion": "F 88%; stretches Ge–F"}, {"frequency_cm-1": 500, "symmetry": "B3", "area_percent_of_strongest": "<1", "kinetic_energy_and_motion": "F 96%; stretches Ge–F"}, {"frequency_cm-1": 515, "symmetry": "A", "area_percent_of_strongest": 4, "kinetic_energy_and_motion": "O 50%, F 26%, Cl 19%; bends ClO₂ groups"}, {"frequency_cm-1": 520, "symmetry": "B1", "area_percent_of_strongest": "<1", "kinetic_energy_and_motion": "F 90%; stretches Ge–F"}, {"frequency_cm-1": 522, "symmetry": "B2", "area_percent_of_strongest": "<1", "kinetic_energy_and_motion": "O 68%, Cl 24%; bends ClO₂ groups"}, {"frequency_cm-1": 523, "symmetry": "A", "area_percent_of_strongest": 5, "kinetic_energy_and_motion": "O 69%, Cl 24%; bends ClO₂ groups"}, {"frequency_cm-1": 529, "symmetry": "B2", "area_percent_of_strongest": "<1", "kinetic_energy_and_motion": "O 64%, Cl 23%; bends ClO₂ groups"}, {"frequency_cm-1": 532, "symmetry": "B3", "area_percent_of_strongest": "<1", "kinetic_energy_and_motion": "F 87%; stretches Ge–F"}, {"frequency_cm-1": 539, "symmetry": "A", "area_percent_of_strongest": 3, "kinetic_energy_and_motion": "F 57%, O 20%, Ge 16%; stretches Ge–F"}, {"frequency_cm-1": 541, "symmetry": "B1", "area_percent_of_strongest": "<1", "kinetic_energy_and_motion": "F 94%; stretches Ge–F"}, {"frequency_cm-1": 551, "symmetry": "B2", "area_percent_of_strongest": "<1", "kinetic_energy_and_motion": "F 80%, Ge 17%; stretches Ge–F"}, {"frequency_cm-1": 560, "symmetry": "B3", "area_percent_of_strongest": "<1", "kinetic_energy_and_motion": "F 79%, Ge 20%; stretches Ge–F"}, {"frequency_cm-1": 563, "symmetry": "A", "area_percent_of_strongest": 6, "kinetic_energy_and_motion": "F 71%, Ge 19%; stretches Ge–F"}, {"frequency_cm-1": 565, "symmetry": "B1", "area_percent_of_strongest": "<1", "kinetic_energy_and_motion": "F 83%, Ge 15%; stretches Ge–F"}, {"frequency_cm-1": 578, "symmetry": "B2", "area_percent_of_strongest": "<1", "kinetic_energy_and_motion": "F 75%, Ge 20%; stretches Ge–F"}, {"frequency_cm-1": 650, "symmetry": "A", "area_percent_of_strongest": 7, "kinetic_energy_and_motion": "F 95%; stretches Ge–F"}, {"frequency_cm-1": 652, "symmetry": "B2", "area_percent_of_strongest": "<1", "kinetic_energy_and_motion": "F 98%; stretches Ge–F"}, {"frequency_cm-1": 658, "symmetry": "B3", "area_percent_of_strongest": "<1", "kinetic_energy_and_motion": "F 98%; stretches Ge–F"}, {"frequency_cm-1": 668, "symmetry": "B1", "area_percent_of_strongest": "<1", "kinetic_energy_and_motion": "F 99%; stretches Ge–F"}, {"frequency_cm-1": 711, "symmetry": "B1", "area_percent_of_strongest": "<1", "kinetic_energy_and_motion": "F 70%, Ge 30%; stretches Ge–F"}, {"frequency_cm-1": 714, "symmetry": "B3", "area_percent_of_strongest": "<1", "kinetic_energy_and_motion": "F 69%, Ge 31%; stretches Ge–F"}, {"frequency_cm-1": 715, "symmetry": "A", "area_percent_of_strongest": 17, "kinetic_energy_and_motion": "F 69%, Ge 31%; stretches Ge–F"}, {"frequency_cm-1": 716, "symmetry": "B2", "area_percent_of_strongest": "<1", "kinetic_energy_and_motion": "F 69%, Ge 30%; stretches Ge–F"}, {"frequency_cm-1": 1123, "symmetry": "B2", "area_percent_of_strongest": "<1", "kinetic_energy_and_motion": "O 80%, Cl 20%; stretches Cl–O symmetrically"}, {"frequency_cm-1": 1123, "symmetry": "A", "area_percent_of_strongest": 90, "kinetic_energy_and_motion": "O 80%, Cl 20%; stretches Cl–O symmetrically"}, {"frequency_cm-1": 1130, "symmetry": "B2", "area_percent_of_strongest": 9, "kinetic_energy_and_motion": "O 79%, Cl 21%; stretches Cl–O symmetrically"}, {"frequency_cm-1": 1131, "symmetry": "A", "area_percent_of_strongest": 100, "kinetic_energy_and_motion": "O 79%, Cl 21%; stretches Cl–O symmetrically"}, {"frequency_cm-1": 1352, "symmetry": "B1", "area_percent_of_strongest": "<1", "kinetic_energy_and_motion": "O 59%, Cl 41%; stretches Cl–O antisymmetrically"}, {"frequency_cm-1": 1352, "symmetry": "B3", "area_percent_of_strongest": 3, "kinetic_energy_and_motion": "O 59%, Cl 41%; stretches Cl–O antisymmetrically"}, {"frequency_cm-1": 1361, "symmetry": "B1", "area_percent_of_strongest": "<1", "kinetic_energy_and_motion": "O 59%, Cl 41%; stretches Cl–O antisymmetrically"}, {"frequency_cm-1": 1367, "symmetry": "B3", "area_percent_of_strongest": "<1", "kinetic_energy_and_motion": "O 59%, Cl 41%; stretches Cl–O antisymmetrically"}], "optical_modes_by_where_symmetry_allows_them": {"Raman": "25A", "Raman and infrared": "28B1 + 25B2 + 27B3"}, "mean_electronic_permittivity": 2.47}, "ground_state": {"method": "r²SCAN+rVV10", "program": "dft", "energy_above_hull_meV_per_atom": 0, "magnetic_order": "none"}, "notes_on_the_results": {"notes": ["Its lines under 50 cm⁻¹ aren't counted among the strongest, in the shares or in the efficiencies. They lie close to the laser's own line, and their areas go nearly as the inverse square of an unsure frequency. As calculated, and in percent of the strongest line above 50 cm⁻¹, those areas are 17 at 28 and 8 at 35 cm⁻¹.", "The line at 1123 cm⁻¹ is 90% as strong as the strongest, so a small error could make them change places.", "In the vibration at 1131 cm⁻¹, with the largest move of an atom taken as 0.1 Å, the first-order changes of length include +0.02 to +0.12 Å for Cl–O (1.41 Å long).", "For the three strongest lines above 50 cm⁻¹, the sites with at least 15% of the kinetic energy are: O2 (78%) and Cl1 (20%) in the A line at 1131 cm⁻¹; O1 (78%) and Cl2 (20%) in the A line at 1123 cm⁻¹; Ge (26%) and F6 (20%) in the A line at 80 cm⁻¹. An element's sites are numbered in the structure's order.", "With a least direct gap of only 2.48 eV in r²SCAN+rVV10, the Raman strengths are rough, and in our test a gap of 1.2 eV gave ZnO the wrong strongest line. They grow fast as a gap narrows, so any error in the gap shows in them, and a laser of 2.33 eV that is near the real gap, or above it, gives other strengths, by resonance.", "The lowest frequency is too near zero to tell whether the crystal would distort, since for such a vibration a real one under 24 cm⁻¹ can't be told from an imaginary one."]}, "run_times": {"this_property": ["r²SCAN+rVV10 finite-difference Γ-point phonons with their ground state (36 atoms, 36 k-points): 12 min on 16 vCPUs (Intel Xeon).", "r²SCAN DFPT permittivity and Born charges with their ground state (36 atoms, 36 k-points, further k-points of its own for the field's response): 82 s on 16 vCPUs (Intel Xeon).", "r²SCAN DFPT Raman tensors and χ⁽²⁾ with their ground state (36 atoms, 3×3×3 k-mesh, further k-points of its own for the field's response): 4.8 min on 16 vCPUs (Intel Xeon).", "Together these used 4.8 vCPU-hours."]}}